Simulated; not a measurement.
{"formula": "ZnS2O7", "space_group": "P-1", "property": "Seebeck coefficient against doping and temperature", "of": {"carriers": "electrons"}, "method": {"name": "Boltzmann equation at a constant relaxation time, on HSE06's bands with spin–orbit coupling, as our own script fitted them to its levels and r²SCAN's", "program": "The DFT code and BoltzTraP2 26.3.1", "known_error": "In our only tests with gaps over 1 eV in r²SCAN, on three oxides and TiCoSb, whose gaps reach 2.2 eV, it fell short of all 14 measured coefficients, typically by a third. Our checks add no k-points between the lines that a note describes, so a value can occasionally be off by several times what they show, above all where many bands cross near an edge, as in a supercell."}, "notes": ["Each mass is that of one parabolic band with as many electrons and the same conductivity or Seebeck coefficient.", "The values without an axis are for grains of all orientations side by side. In so low a symmetry the axes are the conductivity's principal ones, which are found anew at each doping and temperature.", "While one sign of carrier conducts, the coefficient depends on how the relaxation time changes with energy, and not on its length. The second set of values has scattering in proportion to the density of states, which in doped crystals missed measurements by more, nearly always falling short, and sometimes had the wrong sign.", "The highest power factor is sought among the dopings of 10¹⁷ to 10²¹ per cm³ that give the coefficient the carriers' own sign, and leave the Fermi level within 0.5 eV of the gap.", "Doping only moves the Fermi level in the static crystal's bands, which is crude at 10²¹ per cm³. Phonon drag and polarons are left out, and whether the crystal can be so doped or so heated isn't calculated.", "The remaining notes are on the crystal's structure and ground state.", "The gap in r²SCAN is typically 20 to 30% too narrow, by our tests."], "caution": "Some of these results are doubtful; see the notes after them.", "structure": {"cell": {"a": 4.872, "b": 7.019, "c": 8.162, "alpha": 93.37, "beta": 94.23, "gamma": 107.41}, "sites": [["Zn", "1a", 0, 0, 0], ["Zn", "1h", 0.5, 0.5, 0.5], ["S", "2i", 0.0259, 0.6528, 0.2732], ["S", "2i", 0.3626, 0.7445, 0.8147], ["O", "2i", 0.0977, 0.8241, 0.1778], ["O", "2i", 0.1425, 0.8444, 0.8191], ["O", "2i", 0.1228, 0.3228, 0.5833], ["O", "2i", 0.2654, 0.5736, 0.3048], ["O", "2i", 0.2092, 0.5135, 0.8567], ["O", "2i", 0.4131, 0.1934, 0.0498], ["O", "2i", 0.4609, 0.7342, 0.6521]], "relaxed_in": "r²SCAN", "starting_structure": "a guess, made by putting other elements into another crystal's structure, and relaxing or resizing it with learned potentials"}, "values": {"net_doping_per_cm3": [1e+18, 1e+19, 1e+20, 1e+21], "seebeck_coefficient_microvolt_per_K": {"300 K": [-415, -223, -74, null], "600 K": [-505, -309, -132, null], "900 K": [-558, -361, -176, null]}, "seebeck_coefficient_with_scattering_by_density_of_states_microvolt_per_K": {"300 K": [-371, -182, -49, null], "600 K": [-458, -264, -95, null], "900 K": [-509, -313, -132, null]}, "seebeck_coefficient_by_axis_microvolt_per_K": {"best conducting": {"300 K": [-415, -223, -74, null], "600 K": [-505, -309, -132, null], "900 K": [-558, -361, -176, null]}, "second": {"300 K": [-415, -224, -74, null], "600 K": [-506, -310, -133, null], "900 K": [-560, -363, -177, null]}, "third": {"300 K": [-415, -223, -74, null], "600 K": [-505, -309, -132, null], "900 K": [-557, -360, -174, null]}}, "conductivity_over_relaxation_time_1e18_per_ohm_m_s": {"300 K": [0.051, 0.51, 4.9, null], "600 K": [0.05, 0.5, 4.8, null], "900 K": [0.048, 0.48, 4.7, null]}, "conductivity_over_relaxation_time_by_axis_1e18_per_ohm_m_s": {"best conducting": {"300 K": [0.054, 0.54, 5.2, null], "600 K": [0.053, 0.52, 5.1, null], "900 K": [0.051, 0.51, 5.0, null]}, "second": {"300 K": [0.05, 0.5, 4.9, null], "600 K": [0.049, 0.49, 4.8, null], "900 K": [0.048, 0.48, 4.7, null]}, "third": {"300 K": [0.049, 0.48, 4.7, null], "600 K": [0.047, 0.47, 4.6, null], "900 K": [0.046, 0.46, 4.5, null]}}, "fermi_level_above_the_conduction_band_bottom_eV": {"300 K": [-0.06, 0.01, 0.14, null], "600 K": [-0.17, -0.05, 0.12, null], "900 K": [-0.31, -0.13, 0.09, null]}, "conductivity_mass_in_electron_masses": {"300 K": [0.55, 0.55, 0.57, null], "600 K": [0.57, 0.57, 0.58, null], "900 K": [0.58, 0.58, 0.6, null]}, "seebeck_mass_in_electron_masses": {"300 K": [0.54, 0.54, 0.55, null], "600 K": [0.55, 0.55, 0.55, null], "900 K": [0.55, 0.55, 0.56, null]}, "highest_power_factor_over_relaxation_time_1e10_W_per_m_K2_s": {"300 K": 3.1, "600 K": 8.5, "900 K": 15}, "doping_at_that_power_factor_per_cm3": {"300 K": 4e+19, "600 K": 1e+20, "900 K": 2e+20}, "seebeck_coefficient_at_that_power_factor_microvolt_per_K": {"300 K": -129, "600 K": -135, "900 K": -138}, "gap_of_these_bands_eV": 7.0}, "ground_state": {"method": "r²SCAN", "program": "dft", "energy_above_hull_meV_per_atom": 0, "magnetic_order": "none"}, "notes_on_the_results": {"notes": ["The bands are r²SCAN's, corrected by a fit to HSE06's own levels at 40 k-points. Near the edges the fit misses a point that is left out of it by about 3 meV, on average.", "The bands have a gap of 7.00 eV, against a gap of 5.64 eV in r²SCAN with spin–orbit coupling.", "Within 0.3 eV of their bottom, the conduction bands have minima at Γ (one valley).", "The sums count the calculated bands' states within 1.2 eV of the band edges, with BoltzTraP2's limit on the Fermi function's argument (fd._FD_XMAX) set to 60. For the second set, our script finds the mean squared velocity at each energy in bins of 0.005 meV, on up to eight randomly shifted k-meshes.", "BoltzTraP2 interpolated the bands from 955 k-points that symmetry leaves distinct, and misses further points near the edges by about 1 meV. The crystal's lattice planes lie up to 8.1 Å apart, so each k-point near a band edge was put on a line of 16 across the zone, at right angles to those planes. As a check, the sums were repeated with lines of half as many, and with a Fourier series that is smoother from one line to the next, each time with other random shifts. That changes the given tables of Seebeck coefficients and conductivities by 1% or less, with a coefficient's size taken as at least 86 μV/K and at most 500.", "A null Seebeck coefficient at one doping is where the Fermi level would lie over 0.5 eV beyond the gap, which wasn't calculated."]}, "run_times": {"this_property": ["r²SCAN+SOC single point with band energies, 6 runs (20 atoms, 40 k-points): from 18 s (bands at 10 k-points) to 53 s (bands at 84 k-points) on 16 vCPUs (AMD EPYC), summing to 3.2 min.", "Gaussian-process model of a hybrid's correction to the bands, 3 runs: 2 to 3 s each on 4 vCPUs (Intel Xeon), summing to 8 s.", "HSE06+SOC single point with band energies, 2 runs (20 atoms, 18 k-points, light settings): 74 s (bands at 12 k-points) and 2.1 min (bands at 18 k-points) on 16 vCPUs (AMD EPYC).", "r²SCAN+SOC single point with band energies, 7 runs (20 atoms, 40 k-points): from 49 s (bands at 103 k-points) to 2.5 min (bands at 104 k-points) on 16 vCPUs (Intel Xeon), summing to 8.2 min.", "BoltzTraP2, band interpolation and Boltzmann transport, 3 runs (20 atoms, 12 bands): from 28 s (595 irreducible k-points) to 41 s (955 irreducible k-points) on 4 vCPUs (AMD EPYC), summing to 99 s.", "BoltzTraP2, band interpolation and search for valleys (20 atoms, 12 bands, 239 irreducible k-points): 6 s on 4 vCPUs (AMD EPYC).", "Together these used 4.1 vCPU-hours."]}}